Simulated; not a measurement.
{"formula": "LaZnIn2", "space_group": "Cmcm", "property": "orbital make-up of the electronic states", "method": {"name": "r²SCAN, with Löwdin's projections of the states", "program": "our DFT code", "known_error": "In our tests on 61 crystals, our DFT code and VASP agreed within 0.05 eV on a centre and 1 point on a share nine times in ten, but another choice of orbitals often changes a share by 10 to 60% of itself, and typically moves a centre by 0.1 eV, or by 0.3 for an early metal's d and 0.7 for a metal's p."}, "notes": ["Our DFT code projects the states on free atoms' orbitals, made orthogonal by Löwdin's method, and our own script averages over energy, so counts and shares are approximate.", "A shell's centre is the mean energy of the middle 80% of its filled states, over all its element's atoms, and its marks are the means around their 10% and 90% points. Its count includes its share of the bonds, so a formally empty shell has one too.", "In our tests against measurement (in arXiv:1505.05245 and arXiv:2007.11150), r²SCAN put the d states of Zn and Cd 1.6 to 3.2 eV too high.", "Energies are from the Fermi level, and states are counted down to −12 eV, or −17 for La 5d, Zn 3d, In 5s and In 5p. A shell may have gaps between its marks, so its centre is a mean and needn't be a level. Weight in a distant band can pull a mark far out, and the centre too.", "Densities of states are of both spins, and are converged to about 5%, except beside narrow peaks and in dips. Those at the Fermi level are averaged over about 0.1 eV, so beside a steep edge they take in its tail.", "The rest of the states lies in shells that aren't named, such as most elements' outer s, or in no orbital, as between the atoms. Most metals' empty p shells aren't projected on, so their neighbours' counts and shares take in part of that weight.", "The d shell of La is wide enough to take in part of the neighbours' states, so its weight in the filled states and at the Fermi level can be too high.", "The f shell of La is empty in the free atom, so its count is mixed in from other states, and its weight in the filled states and at the Fermi level depends much on the projection.", "These states are calculated without spin–orbit coupling, which would split In 5p."], "values": {"filled_shells": {"La 5d": {"electrons_per_atom": 2.3, "centre_eV": -2.2, "lower_mark_eV": -6.3, "upper_mark_eV": -0.5}, "La 4f": {"electrons_per_atom": 0.1, "centre_eV": -1.5, "lower_mark_eV": -4.3, "upper_mark_eV": -0.2}, "Zn 3d": {"electrons_per_atom": 9.9, "centre_eV": -7.8, "lower_mark_eV": -8.0, "upper_mark_eV": -7.6}, "In 5s": {"electrons_per_atom": 1.2, "centre_eV": -5.98, "lower_mark_eV": -8.6, "upper_mark_eV": -2.6}, "In 5p": {"electrons_per_atom": 2.4, "centre_eV": -2.78, "lower_mark_eV": -6.9, "upper_mark_eV": -0.8}}, "states_at_the_fermi_level_per_eV_per_atom": 0.33, "mean_states_per_eV_per_atom_in_ranges_from_the_fermi_level": {"−1.5 to 0 eV": 0.46, "−0.3 to 0 eV": 0.21, "0 to 0.3 eV": 0.5, "0 to 1.5 eV": 0.89}, "shares_at_the_fermi_level_percent": {"La 5d": 46, "In 5p": 29, "In 5s": 8, "La 4f": 7, "Zn 3d": 1, "the rest": 9}, "states_at_the_fermi_level_per_eV_per_atom_of_its_element": {"La 5d": 0.6, "La 4f": 0.089, "Zn 3d": 0.008, "In 5s": 0.054, "In 5p": 0.19}}, "structure": {"cell": {"a": 4.696, "b": 17.526, "c": 9.706}, "sites": [["La", "4a", 0, 0, 0], ["La", "4c", 0, 0.1954, 0.25], ["Zn", "8f", 0, 0.3544, 0.5263], ["In", "4c", 0, 0.3978, 0.25], ["In", "4c", 0, 0.5566, 0.25], ["In", "8f", 0, 0.1929, 0.5948]], "relaxed_in": "r²SCAN", "starting_structure": "a calculated one from the Alexandria database"}, "ground_state": {"method": "r²SCAN", "program": "our DFT code", "energy_above_hull_meV_per_atom": 28, "magnetic_order": "none"}, "notes_on_the_results": {"notes": ["Within 1.5 eV of the Fermi level the density of states, per eV and atom and averaged over about 0.1 eV, is highest (3.66) at the upper end of that range. Within 1.5 eV of the Fermi level it is lowest (0.20) at −0.15 eV."]}, "run_times": {"this_property": ["Our DFT code, r²SCAN single point with density of states (16 atoms, 256 k-points, 1,575-point k-mesh for the density of states): 91 s on 16 vCPUs (AMD EPYC)."]}}